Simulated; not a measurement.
{"formula": "Sc3SiC", "space_group": "Pm-3m", "property": "optical response and colour of a metal", "method": {"name": "r²SCAN", "program": "dft", "known_error": "In our tests on 21 metals, its reflectance near 633 nm missed the measured one by 4 percentage points in the median, but by 19 to 28 in copper, TiN and AuAl₂, and in an earlier test by 38 in VN."}, "notes": ["The spectrum is that of independent particles, without local fields or spin–orbit coupling. The free electrons' damping isn't calculated, but taken as 0.1 eV. The transitions between bands are smeared by 0.1 eV, and their lifetimes, which would smooth peaks and dips, are left out.", "A reflectance is a flat surface's at normal incidence, and the colour is that of its mirror reflection in daylight. They and ε are means over polarisations. The film is free-standing and has that mean ε, and the sunlight is AM1.5G. The sphere is far smaller than the wavelength, and a value for a range is a mean over photon energy. The dip is the lowest clear local minimum from 390 to 750 nm, and its place is only rough.", "The lowest plasmon is taken as the first energy at which ε₁ rises through zero with an ε₂ under 2, or under 5 if that zero is sharp. The strongest peak of energy loss can lie far higher."], "structure": {"cell": {"a": 4.419}, "sites": [["Sc", "3c", 0, 0.5, 0.5], ["Si", "1a", 0, 0, 0], ["C", "1b", 0.5, 0.5, 0.5]], "relaxed_in": "r²SCAN", "starting_structure": "a calculated one, made by putting other elements into a structure from the Materials Project or the Crystallography Open Database and relaxing it with the learned potential PET-OMat"}, "values": {"unscreened_plasma_energy_of_free_electrons_eV": 3.15, "lowest_plasmon_eV": 0.67, "interband_onset_eV": 0.85, "width_of_clear_window_above_plasmon_eV": 0.18, "reflectance_percent": {"450 nm": 41, "550 nm": 44, "633 nm": 45, "650 nm": 45}, "permittivity_at_633_nm": {"ε1": 8.3, "ε2": 16}, "dip_in_reflectance": {"wavelength_nm": 420, "reflectance_percent": 39}, "interband_ε2": {"0.5 eV": 0.0, "0.75 eV": 0.19, "1 eV": 3.5, "1.25 eV": 21, "1.5 eV": 19, "2 eV": 16, "3 eV": 12, "5 eV": 8.6}, "colour_CIELAB": {"L*": 72, "a*": 0, "b*": 4, "C*": 4}, "sunlight_absorbed_by_an_opaque_piece_percent": 55, "daylight_through_a_10_nm_film_percent": 29, "absorption_of_a_small_sphere_in_water_um2_per_um3": {"400 to 700 nm": 12, "700 to 1350 nm": 3.6}, "mean_interband_ε2_from_800_to_2500_nm": 8.6}, "ground_state": {"method": "r²SCAN", "program": "dft", "energy_above_hull_meV_per_atom": 0, "magnetic_order": "none"}, "notes_on_the_results": {"notes": ["With the transitions between bands, the lowest plasmon lies at 0.67 eV, where the mean ε₁ rises through zero and ε₂, with the free electrons' part, is 3.3. With such a loss a zero counts only if its width is under a fifth of its energy, and this one's width is 0.08 eV, which depends on the assumed damping.", "Up to 8 eV, the mean ε₂ of the transitions between bands has local peaks of 20 at 1.4 eV, 19 at 3.5 eV and 4.9 at 6.6 eV. It first reaches 1 at 0.85 eV. It stays under 1 from the plasmon up to 0.85 eV, which is a clear window of 0.18 eV.", "Between 0.5 and 5 eV, a small sphere of it in water absorbs with its most prominent peak at 0.63 eV, where its cross-section for each volume is 17 μm² per μm³ and ε is −3.1 + 3.9i. By 5 eV that cross-section has risen further, to 62. The sphere's plasmon needs ε₁ near −3.5 and a small ε₂."]}, "run_times": {"this_property": ["r²SCAN single point with independent-particle optics (5 atoms, 686 k-points, 42 empty bands, k·p interpolation between the k-points): 73 s on 4 vCPUs (AMD EPYC)."]}}